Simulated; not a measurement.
{"material": "amorphous SiO₂/largely crystalline HfO₂ with an oxide layer of 50% V and 50% Y", "family": "dipole layers between amorphous silica and largely crystalline hafnia", "design": {"dopant": "V", "codopant": "Y", "share": 50}, "added_cations_1e14_per_cm2": {"V": 3.63, "Y": 3.63}, "method": "Learned potentials made this structure. NEP89 quenched the two films, and PET-MAD relaxed them, and then, with every mass set to 25 u, melted the middle of the stack at 5000 K, held it at 3200 K for 4.5 ps, cooled it to 1400 K in 9 ps and then to 100 K, and relaxed it. r²SCAN at 500 eV (PAW, Γ point, dipole correction) then relaxed it for up to 12 steps, towards 0.12 eV/Å. Atoms tagged 0 stayed where the potentials put them, and those tagged 2 moved as one body. The undoped stacks' and crystalline oxides' values were calculated beforehand in the DFT code, with the same PAW files. A threshold shift is the vacuum step of a blank, which is the same stack with a layer of HfO₂, less this stack's.", "check_against_measurements": "This method missed its check: for six elements, differences between mean shifts were 0.32 V off, where 0.25 was allowed and predicting no change gives 0.44. That supports a large change's direction, and not its size. The other quantities are unchecked. No measured shift was compared for V. Measured with Y alone, in other stacks: −0.14 V for 0.1 nm of its oxide, and −0.22 V for 0.7 nm (Zheng et al., IEEE Transactions on Electron Devices, 2022).", "limits": "There is no silicon channel, gate metal or fixed charge, and the layer was put at the interface by hand. The potentials have no explicit long-range electrostatics. PET-MAD's energies favour large dipoles more than r²SCAN's do, so it probably exaggerates differences between layers. The slab's free faces can set its gap. The melt's height is fixed by an assumed volume for each oxide, which the added thickness mostly repeats.", "note": "This is one small glass. Its step scatters from glass to glass by 0.6 to 1.2 V, depending on the layer, so only the mean of many is a prediction. A state's shares are as the DFT code divides it among the atoms, and another division would give other shares.", "zero_of_the_shifts": "The blank only adds HfO₂ to HfO₂, which should shift nothing, yet its vacuum step lies 0.26 ± 0.05 V from that of the stack with no layer, for an unknown cause. So the zero of these shifts is unsure by about that much, and those from the blank were mostly more negative than the measured ones. This layer's mean shift is negative from the blank and positive from the stack with no layer, so the calculation doesn't show which way it moves a threshold.", "threshold_shift_of_all_cells_V": {"mean": -0.261, "standard_error": 0.068, "cells": 127, "mean_from_the_stack_with_no_layer": 0.007}, "r2SCAN": {"vacuum_step_hafnia_less_silica_eV": -2.693, "slab_gap_eV": 1.168, "highest_filled_state_shares": {"Si": 0.02, "O": 0.96, "Hf": 0.0, "V": 0.02, "Y": 0.01}, "lowest_empty_state_shares": {"Si": 0.01, "O": 0.24, "Hf": 0.01, "V": 0.73, "Y": 0.0}, "threshold_shift_V": 0.827, "largest_force_left_eV_per_angstrom": 0.071, "dopants": {"V": {"effective_coordination_number": 4.11, "oxygen_bond_angstrom": 1.739, "share_of_its_oxygens_on_Si": 0.44, "share_of_its_oxygens_on_Hf": 0.33}, "Y": {"effective_coordination_number": 5.29, "oxygen_bond_angstrom": 2.237, "share_of_its_oxygens_on_Si": 0.32, "share_of_its_oxygens_on_Hf": 0.53}}, "Si_O_Si_bridges": 42, "oxygens_on_one_Si": 12, "O_O_bonds": 0}, "structure_from_the_learned_potentials": {"cell_angstrom": [10.5, 10.5, 30.0], "elements": "Si O O O O Si O Si O O O O O O O O Si O O O O Si Si O Si Si Si Si O O O O O O O O O Si O O O Si Si O O O Si O Si Si Si Si O O Si O O O O O O O Si Si O O Si Si O Si O O O O O O O Hf O O O O O O Hf Hf Hf Hf Hf Hf Hf O O Hf Hf Hf Hf Hf Hf Hf Hf Hf Hf O O O O O Hf O O O Hf O O Hf O O O O O O O O O O O O O Hf O O Hf O O O O O Hf O O O O O V V V O O O O O Y O V Y O O O O Y O O Y O O O O", "tags": "000001100110010111111111100010001000000110111110011101001001010011111110221112121112121112222121111112212212211121221112221222122211222211122112111111111111111111111111", "positions_angstrom": [[9.438, 1.567, 7.538], [3.667, 6.087, 7.697], [10.252, 8.343, 5.918], [7.912, 2.169, 7.691], [0.241, 3.894, 8.819], [1.743, 6.029, 15.438], [7.45, 0.894, 14.962], [0.986, 3.529, 7.446], [6.335, 0.138, 7.452], [8.019, 8.113, 10.815], [6.871, 2.407, 11.743], [3.45, 8.221, 9.221], [4.907, 9.695, 5.561], [1.129, 2.171, 11.029], [9.073, 8.654, 8.417], [1.47, 4.153, 12.672], [2.389, 7.954, 13.509], [6.948, 5.4, 11.653], [1.405, 5.549, 10.341], [4.9, 0.728, 13.884], [9.04, 6.752, 16.93], [7.879, 8.592, 12.367], [4.027, 4.801, 13.592], [1.726, 6.764, 12.634], [10.372, 5.048, 9.875], [6.342, 1.71, 7.808], [2.511, 9.424, 8.631], [1.383, 8.343, 6.121], [0.278, 5.27, 15.283], [2.467, 2.821, 7.568], [5.47, 8.047, 7.501], [5.261, 2.635, 6.992], [7.045, 7.518, 13.343], [9.355, 0.16, 6.757], [1.267, 4.969, 6.772], [10.402, 2.577, 6.682], [9.43, 6.233, 9.158], [3.481, 10.419, 5.972], [10.253, 1.352, 8.932], [1.826, 10.386, 9.724], [5.377, 6.632, 9.7], [2.72, 5.62, 6.451], [3.97, 1.811, 13.083], [7.263, 4.628, 9.073], [5.916, 1.609, 9.364], [5.05, 3.817, 10.339], [1.094, 2.581, 12.604], [7.583, 8.795, 6.172], [6.082, 9.27, 6.637], [5.606, 2.342, 10.754], [6.355, 0.032, 14.072], [9.261, 7.749, 9.745], [2.229, 6.995, 5.687], [10.301, 0.058, 11.334], [9.071, 9.065, 6.828], [2.196, 9.582, 5.402], [2.348, 1.746, 13.305], [1.453, 8.596, 7.727], [3.56, 4.339, 5.784], [7.02, 9.951, 12.687], [3.37, 10.364, 7.613], [0.091, 8.11, 10.653], [4.518, 7.212, 8.51], [3.714, 2.834, 6.471], [2.969, 5.21, 14.788], [9.651, 4.507, 11.173], [0.168, 9.107, 11.952], [2.018, 5.409, 11.809], [9.406, 8.728, 12.935], [0.625, 0.884, 10.196], [4.331, 1.642, 11.521], [3.457, 1.497, 5.541], [0.3, 9.785, 22.571], [3.804, 2.011, 22.779], [10.418, 5.758, 18.763], [0.346, 3.084, 19.027], [5.497, 3.424, 20.826], [7.303, 0.538, 24.16], [6.978, 0.8, 18.589], [7.299, 9.784, 22.573], [9.098, 3.368, 20.945], [7.707, 4.078, 14.862], [2.028, 3.353, 20.964], [5.551, 6.945, 24.591], [7.27, 4.784, 20.528], [3.802, 0.537, 24.159], [8.986, 2.221, 19.164], [7.227, 10.064, 20.391], [8.975, 7.31, 19.238], [2.051, 8.376, 23.056], [9.052, 3.129, 23.076], [9.05, 4.503, 24.545], [2.052, 1.688, 24.595], [7.026, 4.831, 16.595], [5.551, 8.375, 23.055], [0.391, 9.809, 20.435], [2.152, 2.056, 19.35], [5.467, 2.289, 19.028], [5.555, 7.311, 19.306], [3.797, 4.805, 20.451], [3.863, 10.036, 20.406], [7.3, 5.795, 24.17], [3.8, 5.796, 24.17], [5.635, 8.658, 20.889], [9.05, 6.944, 24.591], [5.55, 9.75, 24.523], [7.178, 6.005, 18.725], [2.049, 4.503, 24.544], [5.552, 3.127, 23.076], [7.296, 8.642, 18.787], [6.164, 6.753, 15.98], [2.044, 0.641, 20.737], [0.301, 5.794, 24.169], [5.599, 5.974, 20.83], [3.799, 4.535, 22.59], [0.302, 0.538, 24.159], [9.113, 0.589, 20.277], [5.575, 0.713, 20.656], [4.033, 7.989, 13.733], [0.3, 4.536, 22.589], [5.551, 4.503, 24.544], [7.302, 4.537, 22.589], [3.826, 0.942, 18.836], [0.301, 2.013, 22.78], [9.054, 9.748, 24.524], [2.05, 6.944, 24.589], [9.55, 9.392, 16.605], [3.801, 7.259, 22.774], [0.3, 7.258, 22.772], [9.051, 8.374, 23.056], [4.054, 6.077, 18.853], [8.995, 5.927, 20.717], [2.053, 3.127, 23.076], [9.052, 1.687, 24.598], [7.301, 7.258, 22.773], [7.303, 2.013, 22.781], [9.067, 4.111, 17.068], [7.366, 3.318, 19.149], [0.308, 4.64, 20.498], [5.554, 1.688, 24.598], [2.052, 9.75, 24.524], [2.079, 8.644, 20.86], [8.977, 8.634, 20.881], [3.796, 9.784, 22.571], [10.481, 0.244, 16.977], [5.689, 7.348, 14.412], [6.205, 5.135, 10.148], [4.009, 8.664, 18.905], [1.582, 9.196, 12.807], [6.118, 9.256, 15.119], [0.176, 8.398, 18.988], [4.432, 3.261, 13.689], [8.161, 3.889, 12.48], [3.621, 5.257, 12.089], [10.139, 5.522, 16.992], [7.439, 10.017, 16.832], [0.61, 0.989, 15.675], [5.336, 5.706, 13.933], [9.1, 1.34, 17.244], [10.139, 2.487, 13.353], [2.176, 7.298, 18.909], [0.88, 0.441, 18.501], [1.81, 7.602, 15.006], [9.117, 2.44, 15.245], [1.982, 5.819, 20.499], [3.654, 3.407, 18.99], [1.614, 6.079, 17.062], [5.843, 3.48, 17.215]]}, "structure_after_r2SCAN": {"cell_angstrom": [10.5, 10.5, 30.0], "elements": "Si O O O O Si O Si O O O O O O O O Si O O O O Si Si O Si Si Si Si O O O O O O O O O Si O O O Si Si O O O Si O Si Si Si Si O O Si O O O O O O O Si Si O O Si Si O Si O O O O O O O Hf O O O O O O Hf Hf Hf Hf Hf Hf Hf O O Hf Hf Hf Hf Hf Hf Hf Hf Hf Hf O O O O O Hf O O O Hf O O Hf O O O O O O O O O O O O O Hf O O Hf O O O O O Hf O O O O O V V V O O O O O Y O V Y O O O O Y O O Y O O O O", "tags": "000001100110010111111111100010001000000110111110011101001001010011111110221112121112121112222121111112212212211121221112221222122211222211122112111111111111111111111111", "positions_angstrom": [[9.438, 1.567, 7.538], [3.667, 6.087, 7.697], [10.252, 8.343, 5.918], [7.912, 2.169, 7.691], [0.241, 3.894, 8.819], [1.684, 5.852, 15.279], [7.349, 0.679, 14.83], [0.986, 3.529, 7.446], [6.335, 0.138, 7.452], [7.957, 8.025, 10.77], [6.797, 2.296, 11.762], [3.45, 8.221, 9.221], [4.907, 9.695, 5.561], [1.148, 2.14, 10.964], [9.073, 8.654, 8.417], [1.513, 4.064, 12.608], [2.315, 7.855, 13.526], [6.834, 5.342, 11.718], [1.409, 5.574, 10.32], [4.768, 0.613, 13.852], [8.952, 6.446, 16.679], [7.778, 8.494, 12.311], [4.015, 4.709, 13.51], [1.611, 6.638, 12.719], [10.383, 5.063, 9.854], [6.342, 1.71, 7.808], [2.511, 9.424, 8.631], [1.383, 8.343, 6.121], [0.202, 5.163, 15.022], [2.467, 2.821, 7.568], [5.47, 8.047, 7.501], [5.261, 2.635, 6.992], [6.996, 7.405, 13.316], [9.355, 0.16, 6.757], [1.267, 4.969, 6.772], [10.402, 2.577, 6.682], [9.43, 6.233, 9.158], [3.481, 10.419, 5.972], [10.253, 1.352, 8.932], [1.815, 10.346, 9.742], [5.373, 6.586, 9.685], [2.72, 5.62, 6.451], [3.89, 1.698, 13.006], [7.212, 4.502, 9.219], [5.9, 1.598, 9.35], [4.955, 3.742, 10.426], [1.076, 2.516, 12.534], [7.583, 8.795, 6.172], [6.082, 9.27, 6.637], [5.546, 2.255, 10.756], [6.203, -0.111, 13.962], [9.236, 7.736, 9.728], [2.229, 6.995, 5.687], [10.29, 0.047, 11.342], [9.071, 9.065, 6.828], [2.196, 9.582, 5.402], [2.281, 1.641, 13.257], [1.453, 8.596, 7.727], [3.56, 4.339, 5.784], [6.83, 9.802, 12.57], [3.37, 10.364, 7.613], [0.036, 8.089, 10.678], [4.518, 7.212, 8.51], [3.714, 2.834, 6.471], [2.945, 5.051, 14.708], [9.681, 4.538, 11.169], [0.087, 9.085, 11.968], [1.993, 5.368, 11.788], [9.283, 8.73, 12.91], [0.616, 0.845, 10.178], [4.278, 1.48, 11.462], [3.457, 1.497, 5.541], [0.295, 9.469, 22.278], [3.8, 1.695, 22.486], [10.324, 5.425, 18.51], [0.34, 2.764, 18.732], [5.473, 3.115, 20.538], [7.298, 0.223, 23.867], [6.964, 0.479, 18.336], [7.294, 9.469, 22.28], [9.113, 3.05, 20.661], [7.687, 3.883, 14.657], [2.025, 3.039, 20.67], [5.546, 6.63, 24.298], [7.259, 4.475, 20.246], [3.798, 0.222, 23.865], [8.986, 1.895, 18.882], [7.213, 9.754, 20.118], [8.96, 6.992, 18.986], [2.046, 8.06, 22.762], [9.047, 2.814, 22.782], [9.045, 4.188, 24.252], [2.048, 1.373, 24.302], [6.979, 4.649, 16.347], [5.547, 8.06, 22.762], [0.383, 9.497, 20.138], [2.146, 1.738, 19.054], [5.461, 1.999, 18.736], [5.54, 7.001, 18.99], [3.78, 4.497, 20.148], [3.86, 9.733, 20.118], [7.296, 5.48, 23.877], [3.796, 5.48, 23.876], [5.628, 8.337, 20.594], [9.046, 6.629, 24.298], [5.545, 9.434, 24.229], [7.176, 5.674, 18.457], [2.044, 4.188, 24.251], [5.548, 2.812, 22.783], [7.31, 8.326, 18.526], [6.128, 6.697, 15.978], [2.033, 0.337, 20.452], [0.296, 5.479, 23.875], [5.582, 5.667, 20.523], [3.795, 4.22, 22.297], [0.297, 0.223, 23.866], [9.116, 0.27, 20.001], [5.569, 0.398, 20.407], [3.97, 7.836, 13.687], [0.296, 4.221, 22.296], [5.546, 4.188, 24.251], [7.297, 4.222, 22.296], [3.834, 0.632, 18.569], [0.297, 1.698, 22.487], [9.049, 9.432, 24.23], [2.045, 6.629, 24.296], [9.552, 9.072, 16.279], [3.797, 6.943, 22.481], [0.296, 6.943, 22.479], [9.047, 8.059, 22.763], [4.038, 5.77, 18.551], [8.965, 5.623, 20.482], [2.048, 2.812, 22.782], [9.048, 1.372, 24.304], [7.296, 6.943, 22.48], [7.299, 1.698, 22.488], [9.02, 3.803, 16.815], [7.366, 2.97, 18.92], [0.298, 4.318, 20.205], [5.55, 1.372, 24.305], [2.048, 9.435, 24.231], [2.072, 8.333, 20.565], [8.983, 8.322, 20.609], [3.792, 9.468, 22.278], [10.496, -0.093, 16.669], [5.627, 7.242, 14.382], [6.101, 5.069, 10.214], [4.003, 8.365, 18.618], [1.487, 9.095, 12.852], [5.966, 9.106, 15.003], [0.155, 8.083, 18.698], [4.38, 3.159, 13.543], [8.146, 3.813, 12.361], [3.605, 5.301, 12.059], [10.066, 5.223, 16.728], [7.453, 9.684, 16.611], [0.561, 0.702, 15.372], [5.327, 5.547, 13.986], [9.1, 0.981, 16.994], [10.108, 2.415, 13.236], [2.174, 7.008, 18.629], [0.893, 0.112, 18.206], [1.807, 7.472, 15.049], [9.012, 2.158, 15.045], [1.966, 5.506, 20.192], [3.641, 3.1, 18.692], [1.52, 5.71, 16.888], [5.862, 3.254, 16.997]]}, "run_times": ["melt and quench of 2 cells with the learned potential PET-MAD, 64 runs (168 atoms): 2,280 to 5,525 s each on 4 vCPUs (AMD EPYC, Intel Xeon).", "r²SCAN relaxation, 128 runs (168 atoms): 89 to 735 s each on 16 vCPUs (AMD EPYC, Intel Xeon).", "HSE06 single point, 4 runs (168 atoms): 454 to 712 s each on 16 vCPUs (AMD EPYC)."]}